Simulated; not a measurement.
{"formula": "Rb4Cd2PbSn", "space_group": "Amm2", "property": "refractive index and optical absorption", "method": {"name": "r²SCAN by independent particles, moved to HSE06's gap, without excitons, local fields, phonons or spin–orbit coupling", "program": "dft", "known_error": "In our tests on 54 crystals with direct gaps over 1.2 eV, it missed the refractive index measured below the gap by 3% on average, while Abbe numbers were about a quarter too high, and absorption near the edge was often only half the measured."}, "notes": ["If p, d or f levels of Pb form a band edge, spin–orbit coupling mixes them, which can brighten a weak or forbidden transition, though not one that parity forbids, and can shrink the spread between polarisations.", "The remaining notes are on the crystal's structure and ground state.", "Without spin–orbit coupling, the gap in r²SCAN of a compound of Pb, Bi or Po can be far wider than the real one, as it is in PbTe and Bi₂Te₃."], "values": {"refractive_index_at_long_wavelengths": 3.34, "electronic_permittivity": 11.2, "refractive_index_at_589_nm": 4.03, "refractive_index_at_589_nm_by_polarisation": {"along a": 4.4, "along b": 2.35, "along c": 4.9}, "birefringence_at_long_wavelengths": 0.726, "birefringence_at_589_nm": 2.549, "abbe_number": null, "onset_of_direct_absorption_at_1_per_μm_eV": 0.78, "onset_above_band_gap_eV": 0.33, "onset_of_direct_absorption_at_10_per_μm_eV": 1.56, "direct_absorption_at_589_nm_per_μm": 61, "efficiency_of_an_ideal_solar_cell_0.5_μm_thick_by_direct_absorption_percent": 9.7}, "structure": {"cell": {"a": 6.759, "b": 11.486, "c": 8.768}, "sites": [["Rb", "4d", 0, 0.1697, 0], ["Rb", "4e", 0.5, 0.1712, 0.2919], ["Cd", "4c", 0.2515, 0, 0.6499], ["Pb", "2a", 0, 0, 0.39], ["Sn", "2b", 0.5, 0, 0.9032]], "relaxed_in": "r²SCAN", "starting_structure": "a calculated one from the Open Quantum Materials Database"}, "ground_state": {"method": "r²SCAN", "program": "dft", "energy_above_hull_meV_per_atom": 0, "magnetic_order": "none"}, "notes_on_the_results": {"notes": ["Every transition is moved up by 0.17 eV, which makes the least direct gap 0.65 eV, as in HSE06. The band gap in HSE06 is 0.44 eV, and without phonons nothing is absorbed between the two.", "The transition across r²SCAN's least direct gap, at Γ, is weak: its Kane energy 2|p|²/m is 0.26 eV, as a mean over polarisations (0.00 along a, 0.78 along b and 0.00 along c). The first transition at that point whose mean Kane energy is 1 eV or more lies 0.72 eV higher.", "Some polarisation reaches 1 per μm at 0.66 eV, and at 1.08 eV all of them do, a spread of 0.41 eV. By axis, it is first reached at 1.08 eV along a, 0.66 eV along b and 0.95 eV along c.", "Up to 8 eV, the mean ε₂, smoothed by 0.1 eV, has peaks of 22 at 2.1 eV and 5.4 at 4.7 eV.", "Light of 589 nm lies above the direct gap, so the index there is the real part of a complex one, which we haven't tested and which can change fast with the wavelength. The mean index doesn't rise from 656 nm to 486, where it is 4.30 and 1.97, so it has no Abbe number.", "Sunlight (AM1.5G) offers 66.8 mA/cm² above the band gap of 0.44 eV, of which a film 500 nm thick on a mirror, with no reflection at its front, absorbs 56.5 by direct transitions. With only the radiative loss of a perfect absorber with that gap, a film's efficiency would be 9.7%.", "The onsets share the error of HSE06's gap. In our tests on 27 semiconductors to which it gave under 1 eV, HSE06 missed the measured gap by 0.2 eV on average."]}, "run_times": {"this_property": ["HSE06 single point with band energies (8 atoms, 54 k-points, bands at 7 k-points): 17 s on 16 vCPUs (AMD EPYC).", "r²SCAN single point with independent-particle optics (8 atoms, 90 k-points, 109 bands, k·p interpolation between the k-points): 1.7 min on 4 vCPUs (Intel Xeon).", "r²SCAN single point with independent-particle optics (8 atoms, 90 k-points, 1 k-point for the optics, 12 empty bands): 43 s on 4 vCPUs (Intel Xeon).", "Together these used 14 vCPU-minutes."]}}